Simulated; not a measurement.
{"formula": "MoO3", "space_group": "P2_1/m", "property": "point defect", "of": {"defect": "O vacancy", "site": ["O", "2e", 0.5961, 0.25, 0.1778]}, "method": {"name": "HSE06 supercell at one k-point, with the atoms relaxed from where r²SCAN+rVV10 left them after a search in PBEsol, and corrected for its size, with r²SCAN+rVV10's changes of energy in a larger supercell of 144 atoms", "program": "VASP 6.6.1, with our DFT code for the band gap and the permittivities, and pydefect 0.10.1 for the correction", "known_error": "Seven anion vacancies' levels were 0.5 eV from measured ones on average; those tests had no larger supercell and no relaxation in the hybrid."}, "notes": ["In such a compound of Mo, HSE06's gap may be too wide as well as too narrow, and the levels' depths err with it.", "The remaining notes are on the crystal's structure and ground state.", "The gap in r²SCAN+rVV10 is typically 20 to 30% too narrow, by our tests."], "caution": "Some of these results are doubtful; see the notes after them.", "values": {"host_band_gap_eV": 3.54, "stable_charges": [2, 1, 0], "further_charges_may_be_stable": true, "transition_levels": [{"charges": "+2/+1", "above_valence_band_eV": 2.25, "below_conduction_band_eV": 1.29}, {"charges": "+1/0", "above_valence_band_eV": 2.62, "below_conduction_band_eV": 0.92}], "capture_of_a_carrier": {"charge_before": 1, "captures": "hole", "zero_phonon_line_eV": 2.25, "relaxation_energy_eV": 0.65, "mean_phonon_energy_meV": 95, "huang_rhys_factor": 6.9, "classical_barrier_to_nonradiative_capture_eV": 0.98, "emission_peak_if_radiative_eV": 1.6, "emission_width_at_300_K_eV": 0.6}}, "structure": {"cell": {"a": 3.906, "b": 3.677, "c": 7.076, "beta": 103.56}, "sites": [["Mo", "2e", 0.1672, 0.25, 0.2102], ["O", "2e", 0.2275, 0.25, 0.4517], ["O", "2e", 0.5961, 0.25, 0.1778], ["O", "2e", 0.9438, 0.25, 0.8674]], "relaxed_in": "r²SCAN+rVV10", "starting_structure": "a calculated one from the Materials Project"}, "ground_state": {"method": "r²SCAN+rVV10", "program": "our DFT code", "energy_above_hull_meV_per_atom": 24, "magnetic_order": "none"}, "notes_on_the_results": {"notes": ["Charges from +2 to 0 were calculated, in a supercell of 72 atoms whose images lie 9.6 Å apart. There, at one mean-value k-point, away from Γ, VASP relaxed 20 defect structures with PBEsol, and then, with r²SCAN+rVV10, the best at each charge that the defect held. A relaxation stops, often at its first step in the second functional, once it is predicted to gain under 4 meV more in the first or 8 meV in the second, and that gain is counted. One that runs out of steps may have up to 50 meV left. The size correction (after Kumagai and Oba) uses a static permittivity of 6 to 29 by axis. Each of three sites of O had its own search through the charges. The numbers here are for the site O2, on which the defect costs least in r²SCAN+rVV10, to within 0.1 eV, in mid-gap.", "VASP then relaxed the perfect cell and four of the defect's structures in HSE06, on the same lattice but without dispersion forces. The perfect cell's atoms moved by up to 0.05 Å, which gained 0.55 eV, and the defect's structures were given the same moves beforehand. The valence-band top is the perfect cell's highest level, moved by r²SCAN's step from its k-point to the true top. The gap of 3.54 eV is HSE06's by our DFT code on r²SCAN's structure, plus the 0.26 eV by which relaxing widened it at the cell's k-point.", "With r²SCAN+rVV10, VASP also relaxed the states that are stable or nearly so in a larger supercell, of 144 atoms whose images lie 12.2 Å apart, and corrected them likewise. That changed their energies by −0.60 eV at +2, −0.48 eV at +1 and −0.81 eV at 0. HSE06 wasn't run in that cell, and its energies at those charges are given the same changes. A still larger cell might move a level by up to as much again, either way.", "As the Fermi level rises through the gap, the defect's charge goes from +2 to +1, then 0. (+2/+1) lies 2.25 eV above the valence-band top and 1.29 eV below the conduction-band bottom. (+1/0) lies 2.62 eV above the valence-band top and 0.92 eV below the conduction-band bottom.", "Counting from the valence-band top, the study from r²SCAN+rVV10's energies, in HSE06's gap of 3.28 eV on r²SCAN's structure, has (+2/+1) at 2.04 eV; (+1/0) unsettled at 2.55 eV. That study's energy at a charge of +1 isn't plain r²SCAN's, whose self-interaction tends to spread a carrier. The trapped electron's energy is taken from its orbital, as calculated in the same structure without that carrier.", "At a charge of +2, its nearest Mo (at first 1.72 Å away) moves about 0.5 Å outwards. At a charge of +1, with one unpaired electron and 61% of the atoms' spin on one Mo, its nearest Mo (at first 1.72 Å away) moves about 0.5 Å outwards. At a charge of 0, its nearest Mo (at first 1.72 Å away) moves about 0.5 Å outwards.", "The defect's own relaxation in HSE06 gained 0.04 eV at +2, 0.06 eV at +1 and 0.08 eV at 0. With self-interaction taken out, the study in r²SCAN traps an electron 1.24 eV from the conduction-band bottom, at a charge of +1. Methods can differ by half an eV or more on such a carrier, even on one structure.", "At a charge of +1 the defect can capture a hole from the valence-band top, which frees 2.25 eV. The atoms then move, by 1.7 amu^½ Å in mass-weighted distance, and give 0.65 eV to phonons, so the emission peaks at 1.60 eV. Of that relaxation, 0.20 eV is the correction for the cell's size, mostly for the ions' polarisation beyond it. The motion and its forces are only those within the cell. By the forces that set off that motion, the phonons' mean energy is 95 meV, and so the Huang–Rhys factor is 6.9. That makes the band 0.59 eV wide at half its height in the cold, and 0.60 eV at 300 K. The two states' parabolas cross 0.98 eV up, which is the classical barrier to capture without light. Any error in HSE06's gap passes into these energies. Stiff modes rule the phonons' mean energy, so the Huang–Rhys factor is a lower bound. In our one test, HSE06 put the emission of C in GaN 0.6 eV too low.", "No run was made at a negative charge, since the search stops where PBEsol shows no level of the defect's own for more electrons, so such a state isn't ruled out.", "The levels on the other sites are only for information, and are from r²SCAN+rVV10's energies in the first supercell, counted from HSE06's valence-band top. On O1 it costs 0.03 eV more in mid-gap, and has (+2/+1) at 1.88 eV; (+1/0) not settled. On O3 it costs 0.07 eV more in mid-gap, and has (+2/+1) at 1.90 eV; (+1/0) unsettled at 2.85 eV. Another site is within 0.1 eV of the cheapest somewhere in the gap, and its acceptor level may differ from the reported site's by over 0.25 eV, so the real crystal may have both sites' levels. So a lower state on another site may have been missed.", "At a charge of 0 the larger supercell changed the energy by far more than is usual, so the two cells may have relaxed to different structures, and the energies and levels there are less sure. An element's sites are numbered in the order in which the structure lists them.", "The remaining notes are on the crystal's structure and ground state.", "The crystal lies 24 meV per atom above another structure of this formula, in space group P2_1/c."]}, "run_times": {"this_property": ["Our DFT code, r²SCAN single point, 2 runs (8 atoms): 6 s (90 k-points) and 10 s (384 k-points) on 4 vCPUs (AMD EPYC).", "Our DFT code, r²SCAN single point with band energies, 4 runs (8 atoms): from 7 s (90 k-points, bands at 32 k-points) to 10 s (192 k-points, bands at 4 k-points) on 4 vCPUs (AMD EPYC), summing to 33 s.", "Our DFT code, HSE06 single point with band energies (8 atoms, 90 k-points, bands at 7 k-points): 35 s on 16 vCPUs (AMD EPYC).", "Our DFT code, r²SCAN DFPT Γ-point phonons, permittivity and Born charges with their ground state (8 atoms, 90 k-points, further k-points of its own for the field's response): 23 s on 4 vCPUs (Intel Xeon 6975P-C).", "pydefect, finite-size charge corrections, 40 runs: 2 to 10 s each on 4 vCPUs, summing to 2.2 min.", "Its runs, timed or not, include those on the perfect crystal, and the semilocal search for the defect's structures."]}}